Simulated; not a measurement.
{"formula": "Zr2Au2InAl", "space_group": "Pm", "property": "relaxed structure and formation energy", "method": {"name": "r²SCAN", "program": "our DFT code", "known_error": "On alloys and other crystals with few anions or none in our tests, it missed measured formation enthalpies by 0.05 eV per atom and volumes by 1.5% on average. Its competing phases and elements may have used any of our builds. Put on one zero, their energies agreed within 0.13 meV per atom in nine of ten, but about one magnetic run in fifty ended in another state."}, "notes": ["A learned potential took the relaxation's first steps, and DFT finished it. No distortion of lower symmetry was looked for, except any that an order of spins or orbitals brings, so the crystal may be unstable against one.", "The values with spin–orbit coupling rest on a further run, with no atom moved. All the others leave it out. In our tests on six compounds, our DFT code and VASP differed by 0.01 eV per atom on average in the coupling's effect on the formation energy.", "The hull is built from a list of measured and predicted phases of these elements, in the same method. Most of those were relaxed by a learned potential and then loosely by DFT, which in a few left the potential's cell as it was.", "In our tests the cohesive energies of 22 transition metals missed by 0.4 eV per atom on average, and a compound carries its elements' errors in proportion.", "A label such as Zr1 counts that element's sites, in the structure's order.", "Our list of phases has no other structure of this formula, so none was compared.", "In an intermetallic compound, boride, carbide or silicide of a transition metal, the gap in r²SCAN can be too wide as well as too narrow.", "With spin–orbit coupling a gap in r²SCAN is usually too narrow, so it needn't be nearer the real one than the gap without."], "caution": "Some of these results are doubtful; see the notes after them.", "structure": {"cell": {"a": 11.048, "b": 4.511, "c": 11.053, "beta": 109.47}, "sites": [["Zr", "1a", 0, 0, 0], ["Zr", "1a", 0.2465, 0, 0.7413], ["Zr", "1a", 0.494, 0, 0.4934], ["Zr", "1a", 0.7419, 0, 0.2441], ["Zr", "1b", 0.1207, 0.5, 0.3719], ["Zr", "1b", 0.3707, 0.5, 0.121], ["Zr", "1b", 0.6247, 0.5, 0.8705], ["Zr", "1b", 0.8672, 0.5, 0.6168], ["Au", "1a", 0.2507, 0, 0.4938], ["Au", "1a", 0.493, 0, 0.2493], ["Au", "1a", 0.755, 0, 0.0027], ["Au", "1a", 0.9955, 0, 0.7447], ["Au", "1b", 0.1228, 0.5, 0.129], ["Au", "1b", 0.3725, 0.5, 0.8611], ["Au", "1b", 0.6134, 0.5, 0.6128], ["Au", "1b", 0.8615, 0.5, 0.3621], ["In", "1a", 0.4967, 0, 0.9944], ["In", "1a", 0.745, 0, 0.7453], ["In", "1a", 0.994, 0, 0.4925], ["In", "1b", 0.1223, 0.5, 0.8717], ["Al", "1a", 0.2461, 0, 0.2469], ["Al", "1b", 0.3713, 0.5, 0.6181], ["Al", "1b", 0.6177, 0.5, 0.3686], ["Al", "1b", 0.8724, 0.5, 0.1218]], "relaxed_in": "r²SCAN", "before_relaxation": {"source": "a calculated one from the Open Quantum Materials Database", "space_group": "Pm", "cell": {"a": 11.113, "b": 4.535, "c": 11.119, "beta": 109.5}, "sites": [["Zr", "1a", 0, 0, 0], ["Zr", "1a", 0.2456, 0, 0.7401], ["Zr", "1a", 0.4935, 0, 0.4929], ["Zr", "1a", 0.7404, 0, 0.2435], ["Zr", "1b", 0.12, 0.5, 0.372], ["Zr", "1b", 0.3701, 0.5, 0.1204], ["Zr", "1b", 0.6246, 0.5, 0.8702], ["Zr", "1b", 0.8659, 0.5, 0.6154], ["Au", "1a", 0.2505, 0, 0.4933], ["Au", "1a", 0.4922, 0, 0.2491], ["Au", "1a", 0.755, 0, 0.0029], ["Au", "1a", 0.9947, 0, 0.7442], ["Au", "1b", 0.1225, 0.5, 0.1291], ["Au", "1b", 0.3719, 0.5, 0.86], ["Au", "1b", 0.6123, 0.5, 0.612], ["Au", "1b", 0.8604, 0.5, 0.3608], ["In", "1a", 0.496, 0, 0.9942], ["In", "1a", 0.7442, 0, 0.745], ["In", "1a", 0.9936, 0, 0.4917], ["In", "1b", 0.122, 0.5, 0.8718], ["Al", "1a", 0.2455, 0, 0.2464], ["Al", "1b", 0.3705, 0.5, 0.6174], ["Al", "1b", 0.6168, 0.5, 0.3679], ["Al", "1b", 0.8722, 0.5, 0.1213]]}}, "values": {"formation_energy_eV_per_atom": -0.637, "energy_above_hull_meV_per_atom": 16, "cohesive_energy_eV_per_atom": 4.67, "band_gap_eV": 0.71, "gap_is_direct": true, "least_direct_gap_eV": 0.71, "density_g_per_cm3": 9.19, "volume_Å3_per_atom": 21.64, "magnetic_order": "none", "formation_energy_with_spin_orbit_eV_per_atom": -0.682, "band_gap_with_spin_orbit_eV": 0.61, "least_direct_gap_with_spin_orbit_eV": 0.61, "dimensions_of_bonding": 3, "is_polar": true, "nearest_neighbours_Å": {"Au–Al": 2.68, "Zr–Au": 2.69, "Au–In": 2.77}, "neighbours": {"Zr1": "4 Au (1 at 2.72, 2 at 2.77 and 1 at 2.81 Å), 3 Al (1 at 3.15 and 2 at 3.19 Å) and 3 In (2 at 3.19 and 1 at 3.25 Å)", "Zr2": "4 Au (3 at 2.75 and 1 at 2.79 Å), 2 Al at 3.18 Å and 4 In (1 at 3.20, 1 at 3.21 and 2 at 3.22 Å)", "Zr3": "4 Au (2 at 2.69 and 2 at 2.72 Å), 5 Al (1 at 3.15, 2 at 3.17 and 2 at 3.18 Å) and 1 In at 3.21 Å", "Zr4": "4 Au (3 at 2.72 and 1 at 2.77 Å), 2 In at 3.16 and 3.19 Å and 4 Al (2 at 3.18 and 2 at 3.21 Å)", "Zr5": "4 Au (1 at 2.69, 2 at 2.77 and 1 at 2.83 Å), 4 Al (1 at 3.17, 1 at 3.18 and 2 at 3.19 Å) and 2 In at 3.17 Å", "Zr6": "4 Au (3 at 2.77 and 1 at 2.88 Å), 3 Al (1 at 3.16 and 2 at 3.19 Å) and 3 In (1 at 3.18 and 2 at 3.21 Å)", "Zr7": "4 Au (1 at 2.75 and 3 at 2.81 Å), 4 In (2 at 3.16 and 2 at 3.20 Å) and 2 Al at 3.18 and 3.23 Å", "Zr8": "4 Au at 2.79 Å, 1 Al at 3.18 Å and 5 In (2 at 3.19, 2 at 3.20 and 1 at 3.25 Å)", "Au1, Au2 and Au5": "4 Zr at 2.69 to 2.77 Å, 3 Al at 2.71 to 2.74 Å and 1 In at 2.83 to 2.84 Å", "Au3, Au7 and Au8": "2 Al at 2.70 to 2.72 Å, 4 Zr at 2.72 to 2.83 Å and 2 In at 2.81 to 2.82 Å", "Au4": "4 In (1 at 2.77 and 3 at 2.78 Å) and 4 Zr (3 at 2.79 and 1 at 2.81 Å)", "Au6": "1 Al at 2.68 Å, 4 Zr (3 at 2.75 and 1 at 2.88 Å) and 3 In (2 at 2.79 and 1 at 2.80 Å)", "In1, In2, In3 and In4": "4 Au at 2.77 to 2.84 Å and 6 Zr at 3.16 to 3.25 Å", "Al1, Al2, Al3 and Al4": "4 Au at 2.68 to 2.74 Å and 6 Zr at 3.15 to 3.23 Å"}, "lowest_mixture_of_other_formulas": [{"formula": "ZrAuAl", "space_group": "Pnma", "share_of_atoms": 0.5, "formation_energy_eV_per_atom": -0.689, "structure_is_from": "Alexandria"}, {"formula": "ZrAuIn", "space_group": "F-43m", "share_of_atoms": 0.5, "formation_energy_eV_per_atom": -0.617, "structure_is_from": "the Materials Project"}], "energy_above_that_mixture_meV_per_atom": 16}, "notes_on_the_results": {"notes": ["The formation energy is relative to ω-Zr (lower in r²SCAN than its usual form), fcc Au, tetragonal In and fcc Al.", "No moments survive from a start with parallel spins.", "The band gap is direct, at the zone-boundary point k = (0, 0.5, 0). Here k is in the reciprocal axes of the conventional cell.", "Its band edges weren't searched for again with spin–orbit coupling, so its gap with that may be too wide."]}, "run_times": {"relaxation_and_ground_state": ["The learned potential PET-MAD, first guess at the structure, which DFT may not use (24 atoms): 8 s on 4 vCPUs (Intel Xeon).", "Our DFT code, r²SCAN single point, 2 runs (24 atoms): 30 s (24 k-points) and 43 s (16 k-points, spin-polarised) on 4 vCPUs (Intel Xeon).", "Our DFT code, r²SCAN single point, 2 runs (24 atoms): 33 s (72 k-points) and 45 s (96 k-points) on 16 vCPUs (Intel Xeon).", "Our DFT code, r²SCAN relaxation (24 atoms, 40 k-points, 4 steps): 40 s on 16 vCPUs (Intel Xeon).", "Our DFT code, r²SCAN single point with band energies, 2 runs (24 atoms, 48 k-points): 49 s (bands at 40 k-points) and 2.4 min (bands at 101 k-points) on 16 vCPUs (Intel Xeon).", "Our DFT code, r²SCAN+SOC single point with band energies (24 atoms, 24 k-points, bands at 12 k-points): 95 s on 16 vCPUs (Intel Xeon).", "Together these used 1.9 vCPU-hours."]}}